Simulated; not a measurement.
{"formula": "CuRhTeO6", "space_group": "P-31c", "property": "magnetic moments under pressure", "method": {"name": "r²SCAN, from cells of slightly less and more volume with the shape and atoms relaxed, at 0 K", "program": "dft", "known_error": "In our tests of r²SCAN on three strongly magnetic metals, the net moment's fall with pressure was within 12% of the measured one in two of them, but three times too small in YFe₂, and in 29 crystals whose d ln m/d ln V was 1 or more, another meta-GGA found no magnetic order in half, and typically differed by a factor of two in the rest."}, "notes": ["The values leave out spin–orbit coupling.", "The remaining notes are on the crystal's structure and ground state.", "r²SCAN binds monovalent Cu in oxides too weakly against divalent Cu and the metal, by about 0.1 eV for each Cu atom in our test against measurement. So it makes Cu₂O unstable against CuO and Cu, though the real one is stable.", "Without a U, r²SCAN can turn an insulating oxide or halide with moments into a metal.", "The magnetic orders were compared without spin–orbit coupling, which is strong on Rh, and can change which is lowest.", "r²SCAN can give a metal moments that are too large, or that the real one lacks, and can choose the wrong order."], "caution": "Some of these results are doubtful; see the notes after them.", "structure": {"cell": {"a": 5.083, "c": 8.734}, "sites": [["Cu", "2b", 0, 0, 0], ["Rh", "2c", "1/3", "2/3", 0.25], ["Te", "2d", "2/3", "1/3", 0.25], ["O", "12i", 0.006, 0.351, 0.6291]], "relaxed_in": "r²SCAN", "starting_structure": "a calculated one from the Alexandria database"}, "values": {"log_moment_slope_with_log_volume": 0.03, "hydrostatic_bulk_modulus_GPa": 134}, "ground_state": {"method": "r²SCAN", "program": "dft", "energy_above_hull_meV_per_atom": 75, "magnetic_order": "ferromagnetic", "kind_of_order_is_decided_in_this_method": false}, "notes_on_the_results": {"notes": ["With 2% less and more volume (steps of 0.02 in ln V), and the shape and atoms relaxed, in the same magnetic order, the pressure changes by +2.86 and −2.52 GPa, which is a bulk modulus of 134 GPa. Each 1% of volume changes a by 0.20% and c by 0.61%.", "The integral of the spin density's size, which is 0.23 μB per atom, changes by −0.05% when squeezed and by +0.05% when stretched, so d ln m/d ln V is 0.03. The net moment doesn't change.", "Its elastic constants didn't settle whether the structure is mechanically stable, and these results are for it with its symmetry kept.", "The remaining notes are on the crystal's structure and ground state.", "The magnetic order is undecided, since the lowest states are too close to rank with confidence.", "The Cu and Rh ions lie on a symmetry axis and, by a rough count from the net moment, may have their d level partly filled, and no run started from a Jahn–Teller distortion that alternates from ion to ion. So r²SCAN could have missed a gap that needs such a distortion, or an order of the orbitals or charges."]}, "run_times": {"this_property": ["r²SCAN relaxation in a fixed cell, 5 runs (18 atoms, 600 k-points, spin-polarised): from 21 s (1 step) to 1.7 min (4 steps) on 16 vCPUs, summing to 3.7 min."]}}